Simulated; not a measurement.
{"material": "Sc on O-terminated diamond(110)", "family": "contacts to diamond", "design": {"semiconductor": "diamond", "face": "(110)", "contact": "Sc", "termination": "O"}, "name": "Sc on O-terminated diamond(110)", "semiconductor": "diamond", "semiconductor_face": "(110)", "contact": "Sc", "contact_structure": "hcp", "contact_space_group": "P6_3/mmc", "spin": "none, so any magnetic order is left out", "terminating_element": "O", "segregated_element": null, "method": "Periodic cells of alternating semiconductor and contact, each with two interfaces and its own orientation of the contact, which takes the strain. The learned potential PET-MAD chose each cell's endings and arrangement. Our DFT code then relaxed all but the semiconductor's middle in r²SCAN (PAW, 480 eV). A barrier joins r²SCAN's Fermi level to the bulk's HSE06 band edges through the electrostatic potential in that middle, with spin–orbit coupling in the valence edge. It and the interface energy are means of the cell's two interfaces. The interface energy is against the bulk semiconductor and the strained contact, whose strain energy is the learned potential's, at the chemical potentials given, which are in the middle of any range that is left free, and against the pure element for any added atoms. That with no reservoir has each cell at the potentials that favour it least, of those that the two crystals allow. A relaxation has settled once its forces are under 0.12 eV/Å and the next step promises under 0.03 eV, or once they are under 0.35 eV/Å and two steps have gained under 0.03 eV.", "check_against_measurements": {"summary": "This method failed its comparison with measurements on such contacts. Against published hole barriers of 38 contacts on bare or terminated diamond, it was 0.62 eV off (root mean square), and 0.31 eV too high on average. The difference between two contacts or terminations was 0.66 eV off, which ties with the 0.67 eV of predicting none. Compounds and interface energies are unchecked. That comparison came before terminated faces were made to keep their order, and a rerun of most of those cases was no better. The calculated gap is 5.30 eV, against a measured 5.47 (as quoted by Baumann and Nemanich, Journal of Applied Physics 83, 2072, 1998). So these values are this method's, and aren't known to be a real contact's.", "properties": {}}, "notes": ["with one cell, the barrier is that of the arrangement found, and another search could give a different one", "the interface energy includes the added atoms' binding, against their own gas or crystal, so it can be negative", "every interface is clean and at 0 K; the search lets the outer 3 to 4 Å of each crystal mix, which for a reactive metal can take up most or all of the contact, as that may be only 11 Å thick", "the search is short and can miss the lowest arrangement, and the barriers have no image lowering or band bending", "the k-mesh is shifted to leave out the zone's centre, so states at a band's very edge aren't sampled; a negative barrier means that the Fermi level lies in the band, and its size is rough", "VASP supplied the band edges' small steps from the k-mesh to the true extrema, and the spin–orbit shift", "each face has one terminating atom for each of its outer atoms, and the search favoured arrangements that keep that layer on it under the contact"], "caution": "Some of these results are doubtful; see the notes after them.", "electron_barrier_eV": 3.38, "hole_barrier_eV": 1.91, "hse06_band_gap_eV": 5.3, "interface_energy_J_per_m2": -10.05, "interface_energy_with_no_reservoir_J_per_m2": -10.05, "values_are": "means over the cells", "cells_without_a_result": 0, "barrier_standard_error_eV": 0.52, "barrier_standard_error_is": "from the 0.52 eV by which such a contact's cells usually scatter", "chemical_potentials_against_the_elements_eV": {"C": 0.0, "Sc": 0.0}, "cells": [{"contact_face": "(10-10)", "contact_strains_percent": [7.0, -2.9], "area_angstrom2": 53.8, "formula": "C144O24Sc29", "electron_barrier_eV": 3.38, "hole_barrier_eV": 1.91, "interface_energy_J_per_m2": -10.05, "rough_electron_barriers_at_the_semiconductors_upper_and_lower_faces_from_the_field_in_its_middle_eV": [3.32, 3.45], "k_mesh": [4, 4, 1], "largest_force_eV_per_angstrom": 0.409, "relaxation_settled": false, "thickest_mixed_layer_angstrom": 0.0, "contact_atoms": 29, "contact_atoms_over_3.6_angstrom_from_the_semiconductors": 18, "structure_from_the_learned_potential": {"lattice_angstrom": [[5.035, 3.561, 0.0], [-5.035, 7.121, 0.0], [0.441, -1.685, 29.964]], "species": ["Sc", "Sc", "Sc", "O", "O", "O", "Sc", "Sc", "Sc", "Sc", "Sc", "O", "O", "O", "O", "O", "O", "O", "O", "O", "C", "C", "C", "C", "C", "C", "C", "C", "C", "C", "C", "C", "C", "C", "C", "C", "C", "C", "C", "C", "C", "C", "C", "C", "C", "C", "C", "C", "C", "C", "C", "C", "C", "C", "C", "C", "C", "C", "C", "C", "C", "C", "C", "C", "C", "C", "C", "C", "C", "C", "C", "C", "C", "C", "C", "C", "C", "C", "C", "C", "C", "C", "C", "C", "C", "C", "C", "C", "C", "C", "C", "C", "C", "C", "C", "C", "C", "C", "C", "C", "C", "C", "C", "C", "C", "C", "C", "C", "C", "C", "C", "C", "C", "C", "C", "C", "C", "C", "C", "C", "C", "C", "C", "C", "C", "C", "C", "C", "C", "C", "C", "C", "C", "C", "C", "C", "C", "C", "C", "C", "C", "C", "C", "C", "C", "C", "C", "C", "C", "C", "C", "C", "C", "C", "C", "C", "C", "C", "C", "C", "C", "C", "C", "C", "O", "O", "O", "O", "O", "O", "O", "O", "O", "O", "O", "O", "Sc", "Sc", "Sc", "Sc", "Sc", "Sc", "Sc", "Sc", "Sc", "Sc", "Sc", "Sc", "Sc", "Sc", "Sc", "Sc", "Sc", "Sc", "Sc", "Sc", "Sc"], "cartesian_positions_angstrom": [[-2.401, 6.141, -12.397], [4.099, 3.749, -12.212], [0.584, 4.771, -12.067], [1.685, 3.094, -10.71], [-0.969, 4.571, -10.693], [1.228, 6.417, -10.83], [-0.068, 3.02, -9.267], [2.525, 4.627, -9.597], [-0.463, 6.196, -9.049], [0.983, 9.215, -9.422], [-2.409, 8.568, -9.437], [0.015, 10.246, -8.181], [-2.51, 6.481, -8.404], [2.637, 3.189, -8.247], [3.7, 5.318, -8.286], [1.108, 1.396, -8.271], [-1.114, 8.164, -8.099], [1.226, 5.123, -8.268], [1.297, 7.905, -7.983], [-1.155, 4.532, -8.03], [0.028, 9.706, -6.918], [2.533, 2.667, -6.955], [-2.52, 6.114, -6.966], [1.181, 1.865, -6.963], [-1.248, 2.073, -6.922], [1.276, 8.774, -6.876], [-1.22, 8.856, -6.905], [-1.222, 5.303, -6.862], [1.255, 5.551, -6.897], [0.05, 2.816, -6.793], [-0.036, 6.242, -6.768], [2.51, 6.264, -6.644], [-5.043, 7.115, -5.751], [2.55, 3.605, -5.706], [-2.52, 7.126, -5.718], [-3.783, 7.97, -5.748], [3.801, 4.478, -5.725], [-1.278, 8.016, -5.648], [-0.02, 7.149, -5.623], [0.005, 3.645, -5.631], [1.28, 4.473, -5.68], [1.259, 8.02, -5.587], [-2.523, 3.613, -5.555], [-1.269, 4.46, -5.561], [2.503, 2.675, -4.432], [1.266, 1.736, -4.447], [-0.016, 9.831, -4.416], [-1.272, 8.918, -4.382], [-2.557, 6.233, -4.41], [-1.21, 1.791, -4.409], [-3.824, 5.351, -4.381], [0.053, 2.691, -4.407], [-1.273, 5.379, -4.366], [1.267, 5.332, -4.38], [0.014, 6.231, -4.365], [2.536, 6.218, -4.335], [-2.518, 7.121, -3.147], [1.259, 8.011, -3.147], [2.518, 3.561, -3.147], [-3.777, 8.011, -3.147], [0.0, 3.561, -3.147], [3.777, 4.451, -3.147], [0.0, 7.121, -3.147], [-1.259, 4.451, -3.147], [0.0, 0.0, -3.147], [-1.259, 8.011, -3.147], [-2.518, 3.561, -3.147], [1.259, 4.451, -3.147], [-1.259, 8.902, -1.888], [-2.518, 6.231, -1.888], [3.777, 5.341, -1.888], [2.518, 2.67, -1.888], [1.259, 5.341, -1.888], [0.0, 2.67, -1.888], [-3.777, 5.341, -1.888], [0.0, 6.231, -1.888], [1.259, 1.78, -1.888], [0.0, 9.792, -1.888], [-1.259, 5.341, -1.888], [2.518, 6.231, -1.888], [0.0, 0.0, -0.629], [-1.259, 8.011, -0.629], [0.0, 3.561, -0.629], [3.777, 4.451, -0.629], [-2.518, 3.561, -0.629], [1.259, 4.451, -0.629], [-2.518, 7.121, -0.629], [1.259, 8.011, -0.629], [2.518, 3.561, -0.629], [1.259, 0.89, -0.629], [0.0, 7.121, -0.629], [-1.259, 4.451, -0.629], [1.259, 1.78, 0.629], [0.0, 9.792, 0.629], [1.259, 5.341, 0.629], [0.0, 2.67, 0.629], [-1.259, 5.341, 0.629], [2.518, 6.231, 0.629], [-1.259, 8.902, 0.629], [-2.518, 6.231, 0.629], [-1.259, 1.78, 0.629], [2.518, 2.67, 0.629], [-3.777, 5.341, 0.629], [0.0, 6.231, 0.629], [2.518, 3.561, 1.888], [1.259, 0.89, 1.888], [-2.518, 3.561, 1.888], [1.259, 4.451, 1.888], [0.0, 7.121, 1.888], [-1.259, 4.451, 1.888], [0.0, 0.0, 1.888], [-1.259, 8.011, 1.888], [0.0, 3.561, 1.888], [3.777, 4.451, 1.888], [-2.518, 7.121, 1.888], [1.259, 8.011, 1.888], [-1.259, 1.78, 3.147], [2.518, 2.67, 3.147], [-1.259, 5.341, 3.147], [2.518, 6.231, 3.147], [-3.777, 5.341, 3.147], [0.0, 6.231, 3.147], [1.259, 1.78, 3.147], [0.0, 9.792, 3.147], [1.259, 5.341, 3.147], [0.0, 2.67, 3.147], [-1.259, 8.902, 3.147], [-2.518, 6.231, 3.147], [1.265, 8.008, 4.365], [-3.782, 8.055, 4.404], [-1.239, 4.454, 4.373], [1.287, 4.428, 4.36], [0.01, 3.57, 4.391], [3.832, 4.472, 4.43], [-2.491, 3.575, 4.381], [-1.267, 8.008, 4.413], [-0.003, 7.136, 4.358], [-2.539, 7.127, 4.43], [0.032, -0.016, 4.432], [2.576, 3.567, 4.418], [1.258, 8.907, 5.604], [1.306, 1.802, 5.651], [-1.265, 5.348, 5.595], [1.29, 5.351, 5.562], [-1.202, 1.822, 5.668], [-2.534, 6.201, 5.699], [-1.237, 8.937, 5.726], [0.055, 2.678, 5.681], [0.004, 6.219, 5.574], [0.004, 9.812, 5.762], [2.569, 6.245, 5.664], [2.542, 2.68, 5.741], [1.236, 7.904, 6.81], [-3.727, 7.989, 6.843], [-1.205, 4.519, 6.857], [1.265, 4.585, 6.839], [0.04, 3.677, 6.929], [3.775, 4.488, 6.902], [-1.22, 7.895, 6.995], [-2.449, 3.686, 6.825], [-2.532, 7.091, 6.99], [0.02, 0.066, 7.018], [-0.017, 7.159, 6.638], [2.487, 3.681, 6.982], [1.055, 8.699, 7.809], [1.446, 1.694, 7.856], [-1.089, 5.385, 7.892], [1.181, 5.507, 7.85], [3.755, 5.289, 8.02], [-1.053, 8.375, 8.336], [0.115, 3.399, 8.329], [-2.691, 6.757, 8.402], [-2.342, 3.752, 9.076], [0.357, 6.424, 10.221], [2.482, 3.479, 8.38], [-5.082, 6.918, 8.481], [0.384, 1.595, 9.348], [2.266, 5.443, 9.422], [-3.824, 5.044, 9.589], [-0.616, 4.546, 9.6], [3.531, 2.742, 9.707], [-1.539, 7.094, 9.86], [-1.088, 1.73, 12.355], [0.513, 6.396, 12.28], [-2.989, 7.602, 12.591], [-2.039, 4.63, 12.719], [1.436, 3.49, 12.507], [-0.464, 9.389, 12.668], [2.265, 5.86, 15.089], [0.153, 0.958, 15.289], [-1.147, 6.888, 15.101], [-3.795, 5.224, 15.192], [-0.179, 4.038, 15.123], [2.764, 2.621, 15.241], [0.529, 6.136, 17.768], [-1.611, 1.513, 18.104], [-3.027, 7.286, 17.626]]}, "structure_relaxed_in_r2scan": {"lattice_angstrom": [[5.035, 3.561, 0.0], [-5.035, 7.121, 0.0], [-0.477, -2.472, 30.0]], "species": ["Sc", "Sc", "Sc", "O", "O", "O", "Sc", "Sc", "Sc", "Sc", "Sc", "O", "O", "O", "O", "O", "O", "O", "O", "O", "C", "C", "C", "C", "C", "C", "C", "C", "C", "C", "C", "C", "C", "C", "C", "C", "C", "C", "C", "C", "C", "C", "C", "C", "C", "C", "C", "C", "C", "C", "C", "C", "C", "C", "C", "C", "C", "C", "C", "C", "C", "C", "C", "C", "C", "C", "C", "C", "C", "C", "C", "C", "C", "C", "C", "C", "C", "C", "C", "C", "C", "C", "C", "C", "C", "C", "C", "C", "C", "C", "C", "C", "C", "C", "C", "C", "C", "C", "C", "C", "C", "C", "C", "C", "C", "C", "C", "C", "C", "C", "C", "C", "C", "C", "C", "C", "C", "C", "C", "C", "C", "C", "C", "C", "C", "C", "C", "C", "C", "C", "C", "C", "C", "C", "C", "C", "C", "C", "C", "C", "C", "C", "C", "C", "C", "C", "C", "C", "C", "C", "C", "C", "C", "C", "C", "C", "C", "C", "C", "C", "C", "C", "C", "C", "O", "O", "O", "O", "O", "O", "O", "O", "O", "O", "O", "O", "Sc", "Sc", "Sc", "Sc", "Sc", "Sc", "Sc", "Sc", "Sc", "Sc", "Sc", "Sc", "Sc", "Sc", "Sc", "Sc", "Sc", "Sc", "Sc", "Sc", "Sc"], "cartesian_positions_angstrom": [[-2.222, 6.43, -12.301], [5.062, 4.429, -12.38], [0.469, 4.887, -11.933], [1.464, 3.19, -10.665], [-1.331, 4.972, -11.024], [1.384, 6.19, -10.633], [0.096, 3.251, -8.861], [2.634, 4.649, -9.692], [-0.268, 6.504, -8.884], [1.044, 9.359, -9.511], [-2.498, 8.657, -9.499], [-0.013, 10.218, -8.221], [-2.493, 6.475, -8.418], [2.554, 3.204, -8.218], [3.792, 5.336, -8.369], [1.13, 1.425, -8.229], [-1.192, 8.208, -8.103], [1.186, 5.08, -8.314], [1.259, 7.953, -8.07], [-1.159, 4.565, -8.084], [0.02, 9.712, -6.955], [2.551, 2.663, -6.931], [-2.513, 6.103, -7.008], [1.238, 1.855, -6.904], [-1.24, 2.012, -6.993], [1.265, 8.784, -6.909], [-1.236, 8.872, -6.896], [-1.228, 5.278, -6.882], [1.255, 5.49, -6.955], [0.047, 2.737, -6.78], [-0.035, 6.199, -6.79], [2.514, 6.198, -6.689], [-5.018, 7.116, -5.733], [2.534, 3.595, -5.711], [-2.529, 7.1, -5.743], [-3.772, 7.989, -5.72], [3.79, 4.445, -5.724], [-1.272, 7.982, -5.671], [-0.019, 7.109, -5.632], [0.018, 3.589, -5.614], [1.276, 4.461, -5.668], [1.246, 7.981, -5.627], [-2.52, 3.57, -5.599], [-1.252, 4.432, -5.622], [2.531, 2.674, -4.426], [1.271, 1.78, -4.424], [0.002, 9.793, -4.425], [-1.26, 8.899, -4.419], [-2.514, 6.228, -4.429], [-1.254, 1.78, -4.426], [-3.773, 5.346, -4.409], [0.01, 2.668, -4.382], [-1.259, 5.339, -4.397], [1.269, 5.347, -4.402], [-0.004, 6.232, -4.38], [2.52, 6.222, -4.363], [-2.518, 7.121, -3.147], [1.259, 8.011, -3.147], [2.518, 3.561, -3.147], [-3.777, 8.011, -3.147], [0.0, 3.561, -3.147], [3.777, 4.451, -3.147], [0.0, 7.121, -3.147], [-1.259, 4.451, -3.147], [0.0, 0.0, -3.147], [-1.259, 8.011, -3.147], [-2.518, 3.561, -3.147], [1.259, 4.451, -3.147], [-1.259, 8.902, -1.888], [-2.518, 6.231, -1.888], [3.777, 5.341, -1.888], [2.518, 2.67, -1.888], [1.259, 5.341, -1.888], [0.0, 2.67, -1.888], [-3.777, 5.341, -1.888], [0.0, 6.231, -1.888], [1.259, 1.78, -1.888], [0.0, 9.792, -1.888], [-1.259, 5.341, -1.888], [2.518, 6.231, -1.888], [0.0, 0.0, -0.629], [-1.259, 8.011, -0.629], [0.0, 3.561, -0.629], [3.777, 4.451, -0.629], [-2.518, 3.561, -0.629], [1.259, 4.451, -0.629], [-2.518, 7.121, -0.629], [1.259, 8.011, -0.629], [2.518, 3.561, -0.629], [1.259, 0.89, -0.629], [0.0, 7.121, -0.629], [-1.259, 4.451, -0.629], [1.259, 1.78, 0.629], [0.0, 9.792, 0.629], [1.259, 5.341, 0.629], [0.0, 2.67, 0.629], [-1.259, 5.341, 0.629], [2.518, 6.231, 0.629], [-1.259, 8.902, 0.629], [-2.518, 6.231, 0.629], [-1.259, 1.78, 0.629], [2.518, 2.67, 0.629], [-3.777, 5.341, 0.629], [0.0, 6.231, 0.629], [2.518, 3.561, 1.888], [1.259, 0.89, 1.888], [-2.518, 3.561, 1.888], [1.259, 4.451, 1.888], [0.0, 7.121, 1.888], [-1.259, 4.451, 1.888], [0.0, 0.0, 1.888], [-1.259, 8.011, 1.888], [0.0, 3.561, 1.888], [3.777, 4.451, 1.888], [-2.518, 7.121, 1.888], [1.259, 8.011, 1.888], [-1.259, 1.78, 3.147], [2.518, 2.67, 3.147], [-1.259, 5.341, 3.147], [2.518, 6.231, 3.147], [-3.777, 5.341, 3.147], [0.0, 6.231, 3.147], [1.259, 1.78, 3.147], [0.0, 9.792, 3.147], [1.259, 5.341, 3.147], [0.0, 2.67, 3.147], [-1.259, 8.902, 3.147], [-2.518, 6.231, 3.147], [1.251, 8.014, 4.404], [-3.785, 8.024, 4.396], [-1.261, 4.455, 4.388], [1.267, 4.447, 4.402], [0.003, 3.567, 4.421], [3.782, 4.456, 4.431], [-2.51, 3.562, 4.372], [-1.273, 8.025, 4.423], [-0.013, 7.141, 4.364], [-2.533, 7.13, 4.425], [-0.008, 0.005, 4.432], [2.527, 3.562, 4.434], [1.25, 8.898, 5.692], [1.261, 1.782, 5.625], [-1.266, 5.361, 5.616], [1.274, 5.364, 5.61], [-1.24, 1.801, 5.685], [-2.528, 6.211, 5.724], [-1.264, 8.914, 5.714], [0.018, 2.677, 5.719], [-0.001, 6.216, 5.595], [-0.013, 9.769, 5.754], [2.548, 6.229, 5.611], [2.507, 2.676, 5.736], [1.291, 7.848, 6.891], [-3.785, 7.991, 6.807], [-1.262, 4.481, 6.835], [1.252, 4.574, 6.894], [0.012, 3.689, 6.968], [3.765, 4.499, 6.964], [-1.204, 7.924, 6.958], [-2.462, 3.566, 6.758], [-2.533, 7.144, 7.0], [-0.016, 0.056, 7.012], [0.021, 7.144, 6.675], [2.483, 3.668, 7.019], [1.333, 8.228, 8.186], [1.27, 1.715, 7.782], [-1.306, 5.216, 7.992], [1.206, 5.456, 7.984], [3.74, 5.177, 8.19], [-1.062, 8.51, 8.164], [-0.068, 3.44, 8.409], [-2.641, 6.87, 8.392], [-1.885, 5.71, 10.558], [0.64, 7.009, 10.217], [2.435, 3.31, 8.362], [-4.999, 6.91, 8.454], [0.699, 1.936, 9.458], [2.6, 6.697, 8.862], [-3.8, 5.812, 9.653], [-0.045, 5.073, 9.528], [3.484, 3.698, 9.8], [-1.366, 7.62, 9.817], [-1.155, 2.02, 12.541], [0.99, 6.886, 12.173], [-3.332, 7.75, 12.628], [-1.586, 5.162, 12.446], [1.413, 3.725, 12.591], [-0.764, 9.537, 12.66], [1.858, 5.804, 15.028], [-0.222, 0.752, 15.254], [-1.097, 7.265, 14.801], [-3.536, 5.399, 14.892], [-0.571, 3.906, 15.176], [2.286, 2.58, 15.445], [-0.356, 5.884, 17.406], [-2.697, 0.887, 18.155], [-3.013, 7.347, 17.528]]}}], "notes_on_the_results": {"notes": ["in cell 1 some or most of the terminating atoms have left the carbon, so the face is no longer as it's named", "the relaxation of cell 1 stopped before it had settled, so those values aren't a fully relaxed interface's", "in cell 1 the thin contact has sheared, changed its structure or lost its order, as most atoms in its middle have left its crystal's sites, and the interface energy includes what that gained"]}, "run_times": ["structure search with the learned potential PET-MAD, 2 runs (164 to 197 atoms): 1,184 to 1,554 s each on 16 vCPUs (AMD EPYC).", "r²SCAN relaxation in our DFT code (197 atoms): 496 s on 16 vCPUs (AMD EPYC).", "r²SCAN single point in our DFT code (197 atoms): 473 s on 16 vCPUs (AMD EPYC)."]}